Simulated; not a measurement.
{"formula": "Sr7Sb3N2", "space_group": "I4/mmm", "property": "electric field gradients and quadrupole couplings", "method": {"name": "r²SCAN+rVV10", "program": "dft", "known_error": "In our tests on 74 crystals, 83 quadrupole couplings of various elements lay typically 10% from the measured ones, and within 25% four times in five, though small ones can be far off."}, "notes": ["The gradients are for atoms at rest. Vzz is the tensor's principal value of largest size. A coupling is the size of eQVzz/h, for the isotope's tabulated quadrupole moment Q (Stone, IAEA, INDC(NDS)-0833, 2021). A site's number counts its element's sites in the structure's order.", "Spin–orbit coupling is left out, which can move the gradients at and beside Sb. In our tests it moved some heavy elements' by next to nothing, and Bi's in Bi₂Se₃ by over half."], "caution": "Some of these results are doubtful; see the notes after them.", "values": {"sites": {"Sr1": {"Vzz_1e21_V_per_m2": -16.0, "asymmetry": 0.0, "isotope": "87Sr", "quadrupole_coupling_size_MHz": 118, "highest_NQR_line_MHz": 19.6}, "Sr2": {"Vzz_1e21_V_per_m2": -7.3, "asymmetry": 0.0, "isotope": "87Sr", "quadrupole_coupling_size_MHz": 53.8, "highest_NQR_line_MHz": 8.97}, "Sr3": {"Vzz_1e21_V_per_m2": -16.8, "asymmetry": 0.04, "isotope": "87Sr", "quadrupole_coupling_size_MHz": 124, "highest_NQR_line_MHz": 20.6}, "Sb1": {"Vzz_1e21_V_per_m2": 1.27, "asymmetry": 0.0, "Vzz_axis": "along c", "isotope": "121Sb", "quadrupole_coupling_size_MHz": 16.6, "highest_NQR_line_MHz": 4.99}, "Sb2": {"Vzz_1e21_V_per_m2": -5.06, "asymmetry": 0.0, "Vzz_axis": "along c (towards a neighbouring Sr)", "isotope": "121Sb", "quadrupole_coupling_size_MHz": 66.4, "highest_NQR_line_MHz": 19.9}, "N": {"Vzz_1e21_V_per_m2": 0.56, "asymmetry": 0.0, "isotope": "14N", "quadrupole_coupling_size_MHz": 0.279, "highest_NQR_line_MHz": 0.209}}}, "structure": {"cell": {"a": 5.096, "c": 27.284}, "sites": [["Sr", "2a", 0, 0, 0], ["Sr", "4e", 0, 0, 0.197], ["Sr", "8g", 0, 0.5, 0.0965], ["Sb", "2b", 0, 0, 0.5], ["Sb", "4e", 0, 0, 0.32], ["N", "4e", 0, 0, 0.0959]], "relaxed_in": "r²SCAN+rVV10", "starting_structure": "a calculated one from the Alexandria database"}, "ground_state": {"method": "r²SCAN+rVV10", "program": "dft", "energy_above_hull_meV_per_atom": 27, "magnetic_order": "none"}, "notes_on_the_results": {"notes": ["By Löwdin's projections, Sb1's p orbital along the axis of Vzz holds 1.28 electrons, and the two across it 1.31 each on average; Sb2's p orbital along the axis of Vzz holds 1.35 electrons, and the two across it 1.31 each on average. These counts move charge from anions to cations, so they compare only between sites with like neighbours, and to about 0.03 electron. In our tests an imbalance of under 0.2 electron followed the gradient poorly.", "At Sr1, Sr2, Sr3 and N, a coarser mesh of k-points may change the gradient by up to a quarter, or by 0.04 × 10²¹ V/m² where it is small."]}, "run_times": {"this_property": ["r²SCAN+rVV10 single point with electric field gradients, 2 runs (12 atoms): 12 s (675 k-points) and 12 s (256 k-points) on 16 vCPUs (AMD EPYC).", "r²SCAN+rVV10 single point (12 atoms, 256 k-points): 13 s on 16 vCPUs (AMD EPYC).", "Together these used 9.9 vCPU-minutes."]}}